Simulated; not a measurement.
{"reaction": "RuCp(allyl)(CO) → RuCp(CO) + allyl", "what": "Loss of allyl from (allyl)(carbonyl)(cyclopentadienyl)ruthenium as a radical, in the gas", "ligands": {"Cp": "cyclopentadienyl", "allyl": "allyl", "CO": "carbonyl"}, "about": "Each species is calculated as one uncharged molecule in vacuum, in its lowest form found, whatever its form in a real solid, liquid or vapour. Molecules are chosen to fill series, and some have never been made.", "method": {"program": "The DFT code, in Gaussian basis sets, with all electrons and scalar relativity (X2C).", "structures": "Shapes, conformers and spins were searched with the learned potential OrbMol-v2. The lowest few of each spin were then relaxed in PBE0-D3(BJ), which also gave the harmonic vibrations. That used x2c-TZVPPall on C and H, and the energies' basis on other atoms.", "energies": "Single points on those structures, each with a search for lower electronic states, in x2c-TZVPPall (quadruple zeta from K on) with added diffuse functions, and with no counterpoise correction. Open shells are unrestricted, and so is a singlet where that lowers it. Each species has the spin that is lowest in ωB97M-V, which is the main method. ωB97M(2) is a double hybrid. Its second-order term can fail badly for a partly filled d shell, above all in the first row.", "CCSD(T)": "On restricted Hartree–Fock orbitals, in x2c-TZVPPall, plus MP2's change on going to x2c-QZVPPall with added diffuse functions. Hf to Hg instead have cc-pwCVTZ-PP and cc-pwCVQZ-PP, with core potentials. The valence is correlated, with any shells just under it, and the rest is frozen. It isn't extrapolated to a complete basis. Where CCSD(T)'s reference wasn't Hartree–Fock's lowest determinant, both runs of MP2 kept that reference, by maximum overlap. ", "thermal_terms": "An ideal gas at 1 bar, of rigid rotors with PBE0-D3(BJ)'s unscaled harmonic vibrations. The entropy of modes under about 100 cm⁻¹ is damped by Grimme's formula. Only one conformer counts, so entropies and free energies of floppy molecules are rough. All the methods share these terms, and the spin–orbit shift.", "charges_and_bond_orders": "Intrinsic charges and spin populations come from the DFT code's own form of intrinsic atomic orbitals, and bond orders are Wiberg–Mayer indices in similar orbitals.", "spin_orbit_coupling": "Its shift is that of self-consistent two-component PBE0, in a triple-zeta basis with spin–orbit core potentials on heavy atoms. A light degenerate radical has its first-order lowering instead, and a free F, Cl or Br atom has its hydride's shift plus that lowering (an atom's from the DFT code's built-in PBE atom)."}, "check_against_measurements": "This reaction counts as unchecked, as the check had too few cases like it. On 30 measured transition metals' bond enthalpies (nearly all to F, Cl or methyl, and none of them to Zr or Hf), ωB97M-V is off by a mean of 18 kJ/mol (4.8%), and passes the marks that were set beforehand.", "check_of_the_search": "Of 139 random reactions that were searched again, with 2.5 times the effort and other random starts, 0 of 263 species and 2 of 32 saddles came out over 4 kJ/mol lower. The largest fall in a barrier was 41 kJ/mol (13%). The reaction enthalpies moved by a mean of 0.1 kJ/mol (0.04%). That leaves out 1 whose repeat hadn't ended.", "doubts": ["Some of these results are doubtful; see the notes after them."], "products_less_reactants": {"enthalpy_at_298_K_kJ_per_mol": {"ωB97M-V": 352.6, "PBE0-D3(BJ)": 348.5, "r²SCAN-D4": 339.8, "ωB97M(2)": 391.4, "CCSD(T)": 377.3}, "agreement": "The 5 values agree on its sign. They span 52 kJ/mol, or 15% of ωB97M-V's.", "its_parts_kJ_per_mol": {"ωB97M-V electronic energy": 368.0, "spin–orbit shift": -0.7, "PBE0-D3(BJ) zero-point energy": -19.0, "heating to 298 K": 4.3}, "PBE0-D3(BJ)_entropy_at_298_K_J_per_mol_K": 208, "ωB97M-V_Gibbs_energy_at_1_bar_kJ_per_mol": {"298 K": 290, "500 K": 248, "700 K": 206}, "D3(BJ)_dispersion's_part_of_PBE0's_value_kJ_per_mol": 19.6}, "the_broken_bond_in_PBE0-D3(BJ)": {"ligand": "allyl", "binds": "by 3 of its 3 possible donor atoms", "distances_Å": {"Ru–C": [2.112, 2.191, 2.192]}, "sum_of_those_bonds'_orders": 1.42, "ligand's_intrinsic_charge_e": -0.25, "ligand's_Bader_charge_e": -0.23, "electronic_energy_to_part_the_unrelaxed_fragments_kJ_per_mol": 423, "their_relaxation_afterwards_kJ_per_mol": {"the rest": -5, "the ligand": -53}}, "ceilings_on_the_rate": {"method": "A rough ceiling, as no path was searched: the equilibrium constant, times the rate at which the two products would rejoin if every collision of hard spheres 5 Å across did so, and at most kT/h. A barrier to rejoining, a change of spin or the need to line up makes the real rate lower, perhaps by powers of ten. It's the forward rate alone, in the high-pressure limit, so a small molecule at a reactor's pressure can be far slower, and a surface far faster. The rates aren't checked against measurements, and an error of 10 kJ/mol changes one 8-fold at 300 °C. The methods share their entropies, whose error can be tenfold too, and isn't in the spread.", "200 °C": {"log10_of_the_rate_per_s": {"ωB97M-V": -18.2, "PBE0-D3(BJ)": -17.7, "r²SCAN-D4": -16.7, "ωB97M(2)": -22.4, "CCSD(T)": -20.9}, "spread_across_methods_in_powers_of_ten": 5.7, "in_ωB97M-V": {"set_by": "the products' parting", "ΔH_kJ_per_mol": 352, "log10_of_the_prefactor_of_exp(−ΔH/RT)_per_s": 20.7}}, "300 °C": {"log10_of_the_rate_per_s": {"ωB97M-V": -11.4, "PBE0-D3(BJ)": -11.0, "r²SCAN-D4": -10.2, "ωB97M(2)": -14.9, "CCSD(T)": -13.7}, "spread_across_methods_in_powers_of_ten": 4.7, "in_ωB97M-V": {"set_by": "the products' parting", "ΔH_kJ_per_mol": 352, "log10_of_the_prefactor_of_exp(−ΔH/RT)_per_s": 20.7}}, "400 °C": {"log10_of_the_rate_per_s": {"ωB97M-V": -6.7, "PBE0-D3(BJ)": -6.3, "r²SCAN-D4": -5.7, "ωB97M(2)": -9.7, "CCSD(T)": -8.6}, "spread_across_methods_in_powers_of_ten": 4.0, "in_ωB97M-V": {"set_by": "the products' parting", "ΔH_kJ_per_mol": 351, "log10_of_the_prefactor_of_exp(−ΔH/RT)_per_s": 20.6}}}, "species": [{"species": "RuCp(allyl)(CO)", "name": "(allyl)(carbonyl)(cyclopentadienyl)ruthenium", "formula": "C9H10ORu", "spin": "singlet", "spins_tried": ["singlet", "triplet", "quintet"], "starts_relaxed": {"by the learned potential": 62, "by DFT, until clearly higher": 8}, "in_PBE0-D3(BJ)": {"bonds_to_the_centre": [{"ligand": "Cp", "count": 1, "binds": "by 5 of its 5 possible donor atoms", "distances_Å": {"Ru–C": [2.209, 2.21, 2.235, 2.236, 2.246]}, "sum_of_those_bonds'_orders": 1.33, "ligand's_intrinsic_charge_e": -0.29}, {"ligand": "allyl", "count": 1, "binds": "by 3 of its 3 possible donor atoms", "distances_Å": {"Ru–C": [2.112, 2.191, 2.192]}, "sum_of_those_bonds'_orders": 1.42, "ligand's_intrinsic_charge_e": -0.25}, {"ligand": "CO", "count": 1, "distances_Å": {"Ru–C": 1.845}, "bond_order": 1.12, "relaxed_force_constant_N_per_m": 350, "ligand's_intrinsic_charge_e": -0.11}], "angles_degrees": {"C–Ru–Cp": [128], "C–Ru–allyl": [92], "Cp–Ru–allyl": [141]}, "centre's_charge_e": {"intrinsic": 0.64, "Bader": 0.7}, "dipole_moment_D": 2.67, "highest_filled_level_eV": -6.33, "orbital_gap_eV": 5.99, "zero_point_energy_kJ_per_mol": 434.1, "entropy_at_298_K_J_per_mol_K": 415, "strongest_harmonic_infrared_bands_[cm⁻¹,km/mol]": [[552, 40], [640, 26], [825, 51], [2061, 918], [3148, 23]], "atoms_Å": "Ru 0.000 0.000 0.000; C -0.238 1.186 -1.881; C 0.376 1.987 -0.890; C -0.548 2.131 0.196; C -1.723 1.416 -0.136; C -1.534 0.827 -1.417; H 0.202 0.897 -2.822; H 1.357 2.430 -0.952; H -0.385 2.699 1.097; H -2.605 1.331 0.479; H -2.256 0.231 -1.952; C -0.826 -1.677 1.143; C -0.571 -2.023 -0.205; C 0.744 -1.933 -0.718; H -0.138 -1.984 1.920; H -1.858 -1.603 1.464; H -1.404 -2.124 -0.894; H 1.583 -2.264 -0.118; H 0.884 -2.050 -1.786; C 1.399 -0.056 1.201; O 2.270 -0.061 1.950"}}, {"species": "RuCp(CO)", "name": "carbonyl(cyclopentadienyl)ruthenium", "formula": "C6H5ORu", "spin": "doublet", "⟨S²⟩_in_ωB97M-V": 0.763, "spins_tried": ["doublet", "quartet"], "starts_relaxed": {"by the learned potential": 46, "by DFT, until clearly higher": 2}, "in_PBE0-D3(BJ)": {"bonds_to_the_centre": [{"ligand": "Cp", "count": 1, "binds": "by 5 of its 5 possible donor atoms", "distances_Å": {"Ru–C": [2.139, 2.145, 2.234, 2.24, 2.245]}, "sum_of_those_bonds'_orders": 1.78, "ligand's_intrinsic_charge_e": -0.28}, {"ligand": "CO", "count": 1, "distances_Å": {"Ru–C": 1.859}, "bond_order": 1.22, "relaxed_force_constant_N_per_m": 318, "ligand's_intrinsic_charge_e": -0.19}], "angles_degrees": {"C–Ru–Cp": [128]}, "centre's_charge_e": {"intrinsic": 0.47, "Bader": 0.54}, "centre's_intrinsic_spin_population": 0.69, "dipole_moment_D": 2.68, "highest_filled_level_eV": -5.06, "orbital_gap_eV": 2.78, "zero_point_energy_kJ_per_mol": 241.3, "entropy_at_298_K_J_per_mol_K": 365, "strongest_harmonic_infrared_bands_[cm⁻¹,km/mol]": [[314, 13], [565, 25], [808, 47], [1028, 18], [2039, 1179]], "atoms_Å": "Ru 0.000 0.000 0.000; C 0.125 -2.073 0.535; C -0.904 -1.882 -0.464; C -0.275 -1.465 -1.664; C 1.119 -1.351 -1.401; C 1.372 -1.769 -0.064; H -0.028 -2.438 1.537; H -1.955 -2.081 -0.333; H -0.769 -1.248 -2.598; H 1.867 -1.031 -2.110; H 2.335 -1.817 0.418; C -1.200 0.577 1.297; O -1.975 0.820 2.113"}}, {"species": "allyl", "name": "allyl radical", "formula": "C3H5", "smiles": "[CH2]C=C", "spin": "doublet", "⟨S²⟩_in_ωB97M-V": 0.783}], "notes_on_the_results": {"doubts": ["The reaction energy by ωB97M(2) lies 39 kJ/mol outside the range of ωB97M-V, PBE0-D3(BJ) and r²SCAN-D4. Either side may be wrong, as where one determinant describes a species badly.", "The DFT code warned of allyl in CCSD(T) (reference not lowest), so that method's value is less sure."]}, "run_times": ["search over shapes, conformers and spins, with the learned potential OrbMol-v2, 3 runs (8 to 21 atoms): 24 to 235 s each on 4 vCPUs (AMD EPYC).", "PBE0-D3(BJ) relaxations and vibrations, in the DFT code, 2 runs (13 to 21 atoms): 334 to 911 s each on 8 vCPUs (AMD EPYC).", "single points in four functionals, with PBE0's charges and bond orders, in the DFT code, 2 runs (13 to 21 atoms): 222 to 424 s each on 8 vCPUs (AMD EPYC, Intel Xeon).", "PBE0-D3(BJ) relaxations and vibrations, in the DFT code (8 atoms): 36 s on 4 vCPUs (AMD EPYC).", "single points in four functionals, with PBE0's charges and bond orders, in the DFT code (8 atoms): 14 s on 4 vCPUs (AMD EPYC).", "PBE0 single points without and with spin–orbit coupling, in the DFT code (21 atoms): 21 s on 8 vCPUs (AMD EPYC).", "CCSD(T) in a triple-zeta basis, and MP2 in a quadruple-zeta one, in the DFT code (21 atoms): 28 s on one H200.", "PBE0 single points without and with spin–orbit coupling, in the DFT code, 2 runs (8 to 13 atoms): 6 to 115 s each on 4 vCPUs (AMD EPYC).", "CCSD(T) in a triple-zeta basis, and MP2 in a quadruple-zeta one, in the DFT code, in which at least one calculation stopped for want of memory (13 atoms): 310 s on 16 vCPUs (AMD EPYC).", "CCSD(T) in a triple-zeta basis, and MP2 in a quadruple-zeta one, in the DFT code (13 atoms): 634 s on 32 vCPUs (AMD EPYC).", "CCSD(T) in a triple-zeta basis, and MP2 in a quadruple-zeta one, in the DFT code, 2 runs (8 atoms): 27 to 34 s each on 8 vCPUs (AMD EPYC).", "PBE0-D3(BJ) single points of the two unrelaxed fragments, in the DFT code (13 atoms): 11 s on 8 vCPUs (AMD EPYC)."]}